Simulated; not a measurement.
{"formula": "La2Rh4Ga3Sn", "space_group": "P-4m2", "property": "orbital make-up of the electronic states", "method": {"name": "r²SCAN, with Löwdin's projections of the states", "program": "our DFT code", "known_error": "In our tests on 61 crystals, our DFT code and VASP agreed within 0.05 eV on a centre and 1 point on a share nine times in ten, but another choice of orbitals often changes a share by 10 to 60% of itself, and typically moves a centre by 0.1 eV, or by 0.3 for an early metal's d and 0.7 for a metal's p."}, "notes": ["Our DFT code projects the states on free atoms' orbitals, made orthogonal by Löwdin's method, and our own script averages over energy, so counts and shares are approximate.", "A shell's centre is the mean energy of the middle 80% of its filled states, over all its element's atoms, and its marks are the means around their 10% and 90% points. Its count includes its share of the bonds, so a formally empty shell has one too.", "Energies are from the Fermi level, and states are counted down to −12 eV, or −17 for La 5d, Ga 4s, Ga 4p, Sn 5s and Sn 5p. A shell may have gaps between its marks, so its centre is a mean and needn't be a level. Weight in a distant band can pull a mark far out, and the centre too.", "Densities of states are of both spins, and are converged to about 5%, except beside narrow peaks and in dips. Those at the Fermi level are averaged over about 0.1 eV, so beside a steep edge they take in its tail.", "The rest of the states lies in shells that aren't named, such as most elements' outer s, or in no orbital, as between the atoms. Most metals' empty p shells aren't projected on, so their neighbours' counts and shares take in part of that weight.", "The d shell of La is wide enough to take in part of the neighbours' states, so its weight in the filled states and at the Fermi level can be too high.", "The f shell of La is empty in the free atom, so its count is mixed in from other states, and its weight in the filled states and at the Fermi level depends much on the projection.", "These states are calculated without spin–orbit coupling, which would split Sn 5p."], "structure": {"cell": {"a": 4.391, "c": 10.142}, "sites": [["La", "2g", 0, 0.5, 0.2346], ["Rh", "1a", 0, 0, 0], ["Rh", "1b", 0.5, 0.5, 0], ["Rh", "2g", 0, 0.5, 0.6375], ["Ga", "1c", 0.5, 0.5, 0.5], ["Ga", "2g", 0, 0.5, 0.882], ["Sn", "1d", 0, 0, 0.5]], "relaxed_in": "r²SCAN", "starting_structure": "a calculated one from the Alexandria database"}, "values": {"filled_shells": {"La 5d": {"electrons_per_atom": 1.9, "centre_eV": -2.67, "lower_mark_eV": -6.7, "upper_mark_eV": -0.4}, "La 4f": {"electrons_per_atom": 0.2, "centre_eV": -1.76, "lower_mark_eV": -4.3, "upper_mark_eV": -0.2}, "Rh 4d": {"electrons_per_atom": 8.4, "centre_eV": -2.43, "lower_mark_eV": -4.1, "upper_mark_eV": -1.3}, "Ga 4s": {"electrons_per_atom": 1.2, "centre_eV": -6.76, "lower_mark_eV": -8.0, "upper_mark_eV": -2.8}, "Ga 4p": {"electrons_per_atom": 2.0, "centre_eV": -2.82, "lower_mark_eV": -5.3, "upper_mark_eV": -0.5}, "Sn 5s": {"electrons_per_atom": 1.3, "centre_eV": -7.95, "lower_mark_eV": -9.5, "upper_mark_eV": -3.3}, "Sn 5p": {"electrons_per_atom": 2.5, "centre_eV": -3.31, "lower_mark_eV": -6.4, "upper_mark_eV": -0.5}}, "states_at_the_fermi_level_per_eV_per_atom": 0.52, "mean_states_per_eV_per_atom_in_ranges_from_the_fermi_level": {"−1.5 to 0 eV": 0.57, "−0.3 to 0 eV": 0.52, "0 to 0.3 eV": 0.48, "0 to 1.5 eV": 0.57}, "shares_at_the_fermi_level_percent": {"Rh 4d": 33, "La 5d": 23, "Ga 4p": 19, "Sn 5p": 13, "La 4f": 3, "Ga 4s": 3, "Sn 5s": 1, "the rest": 6}, "states_at_the_fermi_level_per_eV_per_atom_of_its_element": {"La 5d": 0.58, "La 4f": 0.089, "Rh 4d": 0.42, "Ga 4s": 0.045, "Ga 4p": 0.34, "Sn 5s": 0.042, "Sn 5p": 0.67}}, "ground_state": {"method": "r²SCAN", "program": "our DFT code", "energy_above_hull_meV_per_atom": 22, "magnetic_order": "none"}, "notes_on_the_results": {"notes": ["Within 1.5 eV of the Fermi level the density of states, per eV and atom and averaged over about 0.1 eV, is highest (0.87) at −1.35 eV. Within 1.5 eV of the Fermi level it is lowest (0.39) at −0.95 eV."]}, "run_times": {"this_property": ["Our DFT code, r²SCAN single point with density of states (10 atoms, 256 k-points, 1,575-point k-mesh for the density of states): 38 s on 16 vCPUs (AMD EPYC)."]}}